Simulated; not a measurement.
{"series": "Rh on Zr's site in different crystals", "what_changes": "the host, in order of its band gap", "about": "These values are gathered from the members' own records, and the series may have further members that aren't given here. A pair of members is compared in the methods that have both. The methods disagree on it if two put it in opposite orders, each by more than any stated margin, and it's otherwise too close to tell if one is within that margin. Signs are counted likewise. A percentage is null where the mean size is within the margin. Agreement between methods doesn't show that they're right.", "quantities": [{"quantity": "the donor level, at which it stops being positive, in eV below the conduction-band bottom", "methods_and_checks": ["Each member is one guest atom in a supercell at one k-point, corrected for the cell's size, and usually by a larger cell in r²SCAN, which in narrow gaps has four. With VASP its structures were searched for in PBEsol and relaxed in r²SCAN, with rVV10 where that is named. The hybrids HSE06 and DD-RSH-CAM, in our DFT code, start mainly from those and from each other's, and r²SCAN's levels are set against HSE06's band edges, so the three aren't independent. Spin–orbit coupling is left out. Where an element has several sites, members may be on different ones. A value that isn't settled is left out, and the members' own records have further doubts. On 104 measured levels r²SCAN was 14% of the gap off on average, which passed our mark. It missed on 3d metals on a site and in Ge. On 105 measured levels HSE06 was 13% of the gap off on average, which passed our mark. It missed on 3d metals on a site, on interstitials and in Ge. On 98 measured levels DD-RSH-CAM was 16% of the gap off on average, which passed our mark. It missed on 3d metals on a site, on interstitials, in Ge, on single acceptors, on interstitial hydrogen and on 3d metals. The tests of the method as it's run here weren't blind: the calculation, and our rules for which values count, were refined after results on those cases had been seen, though nothing was fitted to them. In earlier blind tests against measurement, all three passed our mark on hydrogen and missed it on single donors, and r²SCAN passed it on 3d metals and missed it on single acceptors. A level in the gap is never negative, so the tally of signs says nothing here."], "members": [{"member": "Pb2ZrTiO6 (R3m)", "note": "It isn't settled in HSE06 and DD-RSH-CAM.", "r²SCAN": 2.91}, {"member": "ZrO2 (P2_1/c)", "note": "It was also given starting structures that our other runs suggested, which other members may have lacked.", "r²SCAN": 3.91, "HSE06": 4.24, "DD-RSH-CAM": 4.63}, {"member": "HfZrO4 (Cmmm)", "r²SCAN": 4.06, "HSE06": 4.4, "DD-RSH-CAM": 5.18}, {"member": "HfZrO4 (P-1)", "r²SCAN": 4.14, "HSE06": 4.52, "DD-RSH-CAM": 4.91}, {"member": "ZrO2 (Pca2_1)", "r²SCAN": 4.09, "HSE06": 4.35, "DD-RSH-CAM": 4.78}, {"member": "HfZrO4 (P2_1)", "note": "It has no larger supercell.", "r²SCAN": 4.37, "HSE06": 4.62, "DD-RSH-CAM": 5.06}, {"member": "ZrO2 (P4_2/nmc)", "note": "It is (+2/0) in DD-RSH-CAM. It isn't settled in HSE06.", "r²SCAN": 4.0, "DD-RSH-CAM": 4.38}, {"member": "ZrSiO4 (I4_1/amd)", "note": "It is (+3/0) in DD-RSH-CAM.", "r²SCAN": 5.34, "HSE06": 5.9, "DD-RSH-CAM": 6.57}], "agreement": {"margin": 0.05, "all methods": {"on_each_member's_sign": {"agree": 7, "disagree": 0}, "on_each_pair's_order": {"agree": 16, "disagree": 3, "too_close_to_tell": 2}}, "DD-RSH-CAM against r²SCAN": {"on_each_member's_sign": {"agree": 7, "disagree": 0}, "on_each_pair's_order": {"agree": 16, "disagree": 3, "too_close_to_tell": 2}, "mean_difference": 0.8, "mean_absolute_difference_as_percent_of_the_mean_size": 18.7, "mean_absolute_difference_in_changes_between_members_as_percent_of_their_mean_size": 68.3}, "HSE06 against r²SCAN": {"on_each_member's_sign": {"agree": 6, "disagree": 0}, "on_each_pair's_order": {"agree": 13, "disagree": 0, "too_close_to_tell": 2}, "mean_difference": 0.353, "mean_absolute_difference_as_percent_of_the_mean_size": 8.2, "mean_absolute_difference_in_changes_between_members_as_percent_of_their_mean_size": 23.6}}}, {"quantity": "the acceptor level, at which it turns negative, in eV above the valence-band top", "methods_and_checks": ["Each member is one guest atom in a supercell at one k-point, corrected for the cell's size, and usually by a larger cell in r²SCAN, which in narrow gaps has four. With VASP its structures were searched for in PBEsol and relaxed in r²SCAN, with rVV10 where that is named. The hybrids HSE06 and DD-RSH-CAM, in our DFT code, start mainly from those and from each other's, and r²SCAN's levels are set against HSE06's band edges, so the three aren't independent. Spin–orbit coupling is left out. Where an element has several sites, members may be on different ones. A value that isn't settled is left out, and the members' own records have further doubts. On 104 measured levels r²SCAN was 14% of the gap off on average, which passed our mark. It missed on 3d metals on a site and in Ge. On 105 measured levels HSE06 was 13% of the gap off on average, which passed our mark. It missed on 3d metals on a site, on interstitials and in Ge. On 98 measured levels DD-RSH-CAM was 16% of the gap off on average, which passed our mark. It missed on 3d metals on a site, on interstitials, in Ge, on single acceptors, on interstitial hydrogen and on 3d metals. The tests of the method as it's run here weren't blind: the calculation, and our rules for which values count, were refined after results on those cases had been seen, though nothing was fitted to them. In earlier blind tests against measurement, all three passed our mark on hydrogen and missed it on single donors, and r²SCAN passed it on 3d metals and missed it on single acceptors. A level in the gap is never negative, so the tally of signs says nothing here."], "members": [{"member": "Pb2ZrTiO6 (R3m)", "note": "It isn't settled in HSE06 and DD-RSH-CAM.", "r²SCAN": 1.19}, {"member": "ZrO2 (P2_1/c)", "note": "It was also given starting structures that our other runs suggested, which other members may have lacked.", "r²SCAN": 2.01, "HSE06": 1.8, "DD-RSH-CAM": 2.24}, {"member": "HfZrO4 (Cmmm)", "r²SCAN": 1.9, "HSE06": 1.72, "DD-RSH-CAM": 2.19}, {"member": "HfZrO4 (P-1)", "r²SCAN": 1.99, "HSE06": 1.79, "DD-RSH-CAM": 2.26}, {"member": "ZrO2 (Pca2_1)", "r²SCAN": 2.1, "HSE06": 1.91, "DD-RSH-CAM": 2.33}, {"member": "HfZrO4 (P2_1)", "note": "It has no larger supercell.", "r²SCAN": 2.08, "HSE06": 1.91, "DD-RSH-CAM": 2.35}, {"member": "ZrO2 (P4_2/nmc)", "note": "It isn't settled in HSE06.", "r²SCAN": 2.75, "DD-RSH-CAM": 2.85}, {"member": "ZrSiO4 (I4_1/amd)", "r²SCAN": 2.04, "HSE06": 1.69, "DD-RSH-CAM": 2.27}], "agreement": {"margin": 0.05, "all methods": {"on_each_member's_sign": {"agree": 7, "disagree": 0}, "on_each_pair's_order": {"agree": 14, "disagree": 0, "too_close_to_tell": 7}}, "DD-RSH-CAM against r²SCAN": {"on_each_member's_sign": {"agree": 7, "disagree": 0}, "on_each_pair's_order": {"agree": 15, "disagree": 0, "too_close_to_tell": 6}, "mean_difference": 0.231, "mean_absolute_difference_as_percent_of_the_mean_size": 10.9, "mean_absolute_difference_in_changes_between_members_as_percent_of_their_mean_size": 24.3}, "HSE06 against r²SCAN": {"on_each_member's_sign": {"agree": 6, "disagree": 0}, "on_each_pair's_order": {"agree": 9, "disagree": 0, "too_close_to_tell": 6}, "mean_difference": -0.217, "mean_absolute_difference_as_percent_of_the_mean_size": 10.7, "mean_absolute_difference_in_changes_between_members_as_percent_of_their_mean_size": 76.9}}}, {"quantity": "formation energy from the elements at 0 K, with the Fermi level in mid-gap, in eV", "methods_and_checks": ["The guest comes from its element at 0 K, and any atom that it replaces returns to its own, so no compound limits their chemical potentials. The Fermi level is in the middle of HSE06's gap, and each method has its own lowest charge there. The elements have r²SCAN's structures and magnetic orders in each method, but for weak moments and moves worth under 0.05 eV, and any change that r²SCAN found in a larger supercell is added in each. Unless it's noted otherwise, the r²SCAN and rev-vdW-DF2 values are VASP's, shifted by our DFT code's difference from it on single points in r²SCAN. The HSE06 value comes from the same code and supercells as its levels, with no dispersion forces. The rev-vdW-DF2 value comes from single points in VASP on r²SCAN's structures and spins, at each charge within 0.5 eV of the lowest in r²SCAN. HSE06's and rev-vdW-DF2's formation energies haven't been checked against measurements."], "members": [{"member": "Pb2ZrTiO6 (R3m)", "r²SCAN": 8.09, "rev-vdW-DF2": 7.85}, {"member": "ZrO2 (P2_1/c)", "note": "HSE06's value rests on elemental Rh and Zr, and a hybrid is poorly suited to a metal with partly filled d bands. It was also given starting structures that our other runs suggested, which other members may have lacked.", "r²SCAN": 9.5, "HSE06": 9.09, "rev-vdW-DF2": 9.23}, {"member": "HfZrO4 (Cmmm)", "note": "HSE06's value rests on elemental Rh and Zr, and a hybrid is poorly suited to a metal with partly filled d bands.", "r²SCAN": 8.63, "HSE06": 8.23, "rev-vdW-DF2": 8.39}, {"member": "HfZrO4 (P-1)", "note": "HSE06's value rests on elemental Rh and Zr, and a hybrid is poorly suited to a metal with partly filled d bands.", "r²SCAN": 9.42, "HSE06": 9.0, "rev-vdW-DF2": 9.2}, {"member": "ZrO2 (Pca2_1)", "note": "HSE06's value rests on elemental Rh and Zr, and a hybrid is poorly suited to a metal with partly filled d bands.", "r²SCAN": 9.32, "HSE06": 8.9, "rev-vdW-DF2": 9.04}, {"member": "HfZrO4 (P2_1)", "note": "HSE06's value rests on elemental Rh and Zr, and a hybrid is poorly suited to a metal with partly filled d bands. It has no larger supercell.", "r²SCAN": 9.24, "HSE06": 8.83, "rev-vdW-DF2": 9.02}, {"member": "ZrO2 (P4_2/nmc)", "r²SCAN": 10.01, "rev-vdW-DF2": 9.76}, {"member": "ZrSiO4 (I4_1/amd)", "note": "HSE06's value rests on elemental Rh and Zr, and a hybrid is poorly suited to a metal with partly filled d bands.", "r²SCAN": 10.98, "HSE06": 10.45, "rev-vdW-DF2": 10.77}], "agreement": {"margin": 0.1, "all methods": {"on_each_member's_sign": {"agree": 8, "disagree": 0}, "on_each_pair's_order": {"agree": 25, "disagree": 0, "too_close_to_tell": 3}}, "rev-vdW-DF2 against r²SCAN": {"on_each_member's_sign": {"agree": 8, "disagree": 0}, "on_each_pair's_order": {"agree": 25, "disagree": 0, "too_close_to_tell": 3}, "mean_difference": -0.241, "mean_absolute_difference_as_percent_of_the_mean_size": 2.6, "mean_absolute_difference_in_changes_between_members_as_percent_of_their_mean_size": 3.0}, "HSE06 against r²SCAN": {"on_each_member's_sign": {"agree": 6, "disagree": 0}, "on_each_pair's_order": {"agree": 12, "disagree": 0, "too_close_to_tell": 3}, "mean_difference": -0.432, "mean_absolute_difference_as_percent_of_the_mean_size": 4.5, "mean_absolute_difference_in_changes_between_members_as_percent_of_their_mean_size": 5.5}}}]}